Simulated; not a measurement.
{"formula": "CrAl3", "space_group": "C2/m", "property": "Bader charges", "method": {"name": "r²SCAN, with Bader's analysis of the density", "program": "our DFT code", "known_error": "In our tests on over 100 crystals, our DFT code's and VASP's mean charges of an element differed by 0.01 e in the median, and by about 0.3 e at most, in perchlorates, where our DFT code's match a calculation with all the electrons."}, "notes": ["Sites are numbered by element in the order of the structure's list, and are given only where an element's atoms differ by 0.05 e or more.", "A Bader charge is not an oxidation state: in a salt it's usually smaller, and in an alloy it also counts how the atoms share the space.", "Our own script averages the atoms' charges, and gives any maximum of the density on a bond between two like atoms of a non-metal or metalloid to those atoms.", "Electrons between the atoms, as in an electride, count as an atom's unless the density has a maximum there.", "The remaining notes are on the crystal's structure and ground state.", "r²SCAN puts the magnetic metals Cr, Fe and Co too low in energy beside many of their compounds, so one that has been made can seem unstable, most of all where that element is among its competing phases.", "r²SCAN can give a metal moments that are too large, or that the real one lacks, and can choose the wrong order."], "caution": "The crystal's structure or ground state is in some doubt; see the notes after the results.", "structure": {"cell": {"a": 16.126, "b": 3.777, "c": 8.026, "beta": 104.37}, "sites": [["Cr", "4i", 0.0676, 0, 0.1641], ["Cr", "4i", 0.3108, 0, 0.2791], ["Al", "4i", 0.0638, 0, 0.665], ["Al", "4i", 0.1876, 0, 0.9679], ["Al", "4i", 0.1885, 0, 0.472], ["Al", "4i", 0.3118, 0, 0.7826], ["Al", "4i", 0.4353, 0, 0.5935], ["Al", "4i", 0.4394, 0, 0.0892]], "relaxed_in": "r²SCAN", "starting_structure": "a guess, made by putting other elements into another crystal's structure, and relaxing or resizing it with learned potentials"}, "values": {"mean_charges_e": {"Cr": -0.29, "Al": 0.1}, "charges_of_unlike_sites_e": {"Al1": 0.03, "Al2": 0.09, "Al3": 0.03, "Al4": 0.21, "Al5": 0.07, "Al6": 0.14}, "mean_basin_volumes_Å3": {"Cr": 15.7, "Al": 14.5}}, "ground_state": {"method": "r²SCAN", "program": "our DFT code", "energy_above_hull_meV_per_atom": 56, "magnetic_order": "antiferromagnetic"}, "notes_on_the_results": {"notes": ["The remaining notes are on the crystal's structure and ground state.", "The crystal lies 56 meV per atom above another structure of this formula, one from the Materials Project in space group I4/mmm."]}, "run_times": {"this_property": ["Our DFT code, r²SCAN single point with Bader charges (32 atoms, 198 k-points, spin-polarised): 96 s on 16 vCPUs (AMD EPYC)."]}}